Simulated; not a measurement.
{"formula": "AmOF", "space_group": "R-3m", "property": "refractive index and optical absorption", "method": {"name": "r²SCAN by independent particles, moved to HSE06's gap, without excitons, local fields, phonons or spin–orbit coupling", "program": "dft", "known_error": "We have no test on magnets, and in our tests on 54 other crystals with direct gaps over 1.2 eV, it missed the refractive index measured below the gap by 3% on average."}, "notes": ["Spin–orbit coupling, which is left out, splits a partly filled f shell, and may change the gap and this spectrum markedly.", "The onsets share the error of HSE06's gap. We have no test on such magnets, and in our tests on four magnetic dioxides of actinides HSE06 missed the measured gap by 0.3 eV on average.", "The remaining notes are on the crystal's structure and ground state.", "Nearly all the compounds of Am from which the hull is built are copies of like elements' compounds, so a missing competing phase is likelier than usual.", "A partly filled 5f shell has several states in r²SCAN, and a calculation can end in one that is up to 0.1 eV per atom above the lowest, with another gap and another ranking of the magnetic orders. In our tests against measurement, r²SCAN bound trivalent americium too weakly, by about 0.8 eV for each Am atom, and tetravalent by 0.4. So it can make americium divalent where it really isn't.", "The ground state's moments on americium are the spins alone, without the orbital moments that spin–orbit coupling brings. In trivalent americium, the usual kind, the orbital moment cancels the spin, so americium may really have no moment.", "r²SCAN puts the filled 5f levels of americium too high and the empty ones too low, so the real gap may be much wider than r²SCAN's, as it was by 1.5 to 2 eV in our tests of three dioxides.", "The ground state's two gaps alone don't show whether spin–orbit coupling has inverted the bands.", "With spin–orbit coupling a gap in r²SCAN is usually too narrow, unless the bands are inverted, so it needn't be nearer the real one than the gap without.", "r²SCAN can choose the wrong magnetic order, or give one to a crystal that really has none."], "caution": "Some of these results are doubtful; see the notes after them.", "structure": {"cell": {"a": 3.95, "c": 19.601}, "sites": [["Am", "6c", 0, 0, 0.2415], ["O", "6c", 0, 0, 0.1231], ["F", "6c", 0, 0, 0.3705]], "relaxed_in": "r²SCAN", "starting_structure": "a guess, made by putting other elements into another crystal's structure, with its cell estimated from like compounds, by learned potentials and a fit to DFT's volumes"}, "values": {"refractive_index_at_long_wavelengths": 1.9, "electronic_permittivity": 3.62, "refractive_index_at_589_nm": 1.94, "refractive_index_at_589_nm_by_polarisation": {"across c": 1.96, "along c": 1.9}, "birefringence_at_long_wavelengths": 0.039, "birefringence_at_589_nm": 0.054, "abbe_number": 31, "onset_of_direct_absorption_at_1_per_μm_eV": 3.52, "onset_above_band_gap_eV": 0.0, "onset_of_direct_absorption_at_10_per_μm_eV": 3.77, "direct_absorption_at_589_nm_per_μm": 0, "efficiency_of_an_ideal_solar_cell_0.5_μm_thick_by_direct_absorption_percent": 1.2}, "ground_state": {"method": "r²SCAN", "program": "dft", "energy_above_hull_meV_per_atom": 0, "magnetic_order": "antiferromagnetic"}, "notes_on_the_results": {"notes": ["Every transition is moved up by 2.76 eV, which makes the least direct gap 3.52 eV, as in HSE06. That is also its band gap.", "The transition across r²SCAN's least direct gap, at Γ, is weak: its Kane energy 2|p|²/m is 0.01 eV, as a mean over polarisations (0.02 across c and 0.00 along c). That is summed over the 2 transitions within about 0.03 eV of the lowest. No transition at that point up to 3.0 eV higher has a mean Kane energy of 1 eV.", "Some polarisation reaches 1 per μm at 3.52 eV, and at 3.64 eV all of them do, a spread of 0.13 eV. By axis, it is first reached at 3.52 eV across c and 3.64 eV along c.", "Up to 11 eV, the mean ε₂, smoothed by 0.1 eV, has 5 peaks, of which the lowest in energy and the most prominent are 1.1 at 3.8 eV, 2.7 at 6.2 eV, 2.8 at 7.5 eV and 4.1 at 9.7 eV.", "The shift exceeds the gap that it corrects, so the strength of the absorption near the edge is uncertain. Where that absorption is strong, the index is uncertain too, even at long wavelengths. In a magnet one shift for all transitions is crude, and those within an ion's own shell, which colour many such crystals, are missing. With Am, spin–orbit coupling could lower the edge by anything from almost nothing to about 1.2 eV, and no value from this spectrum is corrected for that. If p, d or f levels of Am form a band edge, spin–orbit coupling mixes them, which can brighten a weak or forbidden transition, though not one that parity forbids, and can shrink the spread between polarisations. r²SCAN misplaces the f levels of Am, so the transitions from or to them are unreliable."]}, "run_times": {"this_property": ["HSE06 single point with band energies, 2 runs (6 atoms, 108 k-points, bands at 2 k-points, spin-polarised): 44 to 50 s each on 16 vCPUs (AMD EPYC).", "PBEsol+U single point, 2 runs (6 atoms, 32 k-points, spin-polarised): 12 to 14 s each on 4 vCPUs (Intel Xeon).", "PBEsol+U search for the lowest filling of the orbitals (6 atoms, 32 k-points, spin-polarised, light settings): 16 s on 4 vCPUs (Intel Xeon).", "r²SCAN single point with independent-particle optics, 2 runs (6 atoms, 500 k-points, spin-polarised): 2.2 min (1 k-point for the optics, 33 empty bands) and 32 min (44 empty bands, k·p interpolation between the k-points) on 4 vCPUs (Intel Xeon).", "Together these used 2.7 vCPU-hours."]}}